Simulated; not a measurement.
{"formula": "BaZnGa2Ge", "space_group": "Imm2", "property": "optical response and colour of a metal", "method": {"name": "r²SCAN", "program": "dft", "known_error": "In our tests on 21 metals, its reflectance near 633 nm missed the measured one by 4 percentage points in the median, but by 19 to 28 in copper, TiN and AuAl₂, and in an earlier test by 38 in VN."}, "notes": ["The spectrum is that of independent particles, without local fields or spin–orbit coupling. The free electrons' damping isn't calculated, but taken as 0.1 eV. The transitions between bands are smeared by 0.1 eV, and their lifetimes, which would smooth peaks and dips, are left out.", "A reflectance is a flat surface's at normal incidence, and the colour is that of its mirror reflection in daylight. They and ε are means over polarisations. The film is free-standing and has that mean ε, and the sunlight is AM1.5G. The sphere is far smaller than the wavelength, and a value for a range is a mean over photon energy. The dip is the lowest clear local minimum from 390 to 750 nm, and its place is only rough.", "The lowest plasmon is taken as the first energy at which ε₁ rises through zero with an ε₂ under 2, or under 5 if that zero is sharp. The strongest peak of energy loss can lie far higher. Over 8 eV ε₁ often grazes zero, so the plasmon can be many eV wide, and another zero could have counted. Its energy hasn't been tested against measurement."], "structure": {"cell": {"a": 4.57, "b": 4.561, "c": 10.574}, "sites": [["Ba", "2a", 0, 0, 0], ["Zn", "2b", 0, 0.5, 0.2515], ["Ga", "2a", 0, 0, 0.3732], ["Ga", "2b", 0, 0.5, 0.7512], ["Ge", "2a", 0, 0, 0.6183]], "relaxed_in": "r²SCAN", "starting_structure": "a calculated one from the Alexandria database"}, "values": {"unscreened_plasma_energy_of_free_electrons_eV": 3.49, "least_unscreened_plasma_energy_over_polarisations_eV": 2.71, "polarisation_of_plasmon_and_onset": "along b", "lowest_plasmon_eV": 12.35, "interband_onset_eV": null, "reflectance_percent": {"450 nm": 60, "550 nm": 56, "633 nm": 53, "650 nm": 54}, "permittivity_at_633_nm": {"ε1": 5.1, "ε2": 24}, "dip_in_reflectance": {"wavelength_nm": 610, "reflectance_percent": 53}, "interband_ε2": {"0.5 eV": 60, "0.75 eV": 31, "1 eV": 22, "1.25 eV": 22, "1.5 eV": 25, "2 eV": 24, "3 eV": 19, "5 eV": 6.3}, "colour_CIELAB": {"L*": 80, "a*": -2, "b*": -4, "C*": 4}, "sunlight_absorbed_by_an_opaque_piece_percent": 42, "daylight_through_a_10_nm_film_percent": 17, "width_of_hyperbolic_range_eV": 0.0, "absorption_of_a_small_sphere_in_water_um2_per_um3": {"400 to 700 nm": 11, "700 to 1350 nm": 5.1}, "mean_interband_ε2_from_800_to_2500_nm": 28}, "ground_state": {"method": "r²SCAN", "program": "dft", "energy_above_hull_meV_per_atom": 21, "magnetic_order": "none"}, "notes_on_the_results": {"notes": ["The free electrons' plasma energy is 3.49 eV (3.5 along a, 4.1 along b and 2.7 along c). The plasmon is given for light polarised along b, where the crystal conducts best. That polarisation's ε₁ first rises through zero at 1.40 eV, but with an ε₂ of 18 that is too damped to count as a plasmon. The lowest zero that is sharp, or has little loss, is the plasmon at 12.35 eV.", "Up to 8 eV, the mean ε₂ of the transitions between bands has a local peak of 29 at 2.4 eV. For light polarised along b, the ε₂ of the transitions between bands is already over 1 at 0.3 eV, the lowest energy that is looked at, so no onset is given. A clear window, in which it stays under 1 just above the plasmon, is looked for only where the plasmon lies under 5 eV.", "At 633 nm, depending on the polarisation, it reflects 52% along a, 50% along b and 58% along c, a contrast of 8 points.", "The absorption of a small sphere of it in water has no strong, clear peak between 0.5 and 5 eV, but rises to 80 μm² per μm³ by 5 eV. The sphere's plasmon needs ε₁ near −3.5 and a small ε₂.", "From 0.48 eV to 1.39 eV, ε₁ is negative for one polarisation and positive for another. But to count as hyperbolic it has to be larger in size than ε₂ in both, and no such range is 0.05 eV wide. Within that stretch it comes nearest at 0.91 eV, where ε is −12 + 31i along a, −25 + 29i along b and 16 + 18i along c."]}, "run_times": {"this_property": ["r²SCAN single point with independent-particle optics (5 atoms, 512 k-points, 69 bands, k·p interpolation between the k-points): 78 s on 4 vCPUs (AMD EPYC)."]}}